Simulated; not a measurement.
{"step": "Mo(HBr)N* → MoN* + HBr*", "face": "β-Mo₂N(001)", "about": "Part of a network of reactions for the thermal atomic layer deposition of Mo2N on itself. The slab was cut from the crystal at rev-vdW-DF2's lattice (a = 4.244, c = 7.987 Å), and is 10.3 Å thick, with its lowest 67% of atoms held and Mo and N outermost. In rev-vdW-DF2 it had the lowest surface energy of 12 endings with the film's own formula, of 8 low-index faces that aren't polar, each in its smallest cell. In rev-vdW-DF2's tests of this slab with Cl, CO and an adatom, a finer k-mesh than the energies' moved an energy of adsorption by up to 0.03 eV (1.3%), a wider cell (where the site was the same) by 0.01 eV (0.4%), and more held layers by 0.01 eV (0.6%), where the percentages are of those energies' mean size. In rev-vdW-DF2 3.5% of the bulk crystal's phonon modes are imaginary, down to 125i cm⁻¹, so it may distort, though this slab didn't. By that functional's static energies this ending would take up more N wherever the film is stable, so a lone fragment here binds to a face that would probably be partly covered. Vibrations are taken on a rigid slab, so by the reduced mass the stretch of a bond to one of its N, other than H's, can be a quarter or more too low. The film is taken to be this form of the crystal, though it may grow in another, or be amorphous.", "method": "Plane-wave PAW DFT in our DFT code. rev-vdW-DF2 made the structures and vibrations, from starts that learned potentials proposed, and r²SCAN+rVV10, optB88-vdW and RPBE are single points on those structures. optB88-vdW is close kin to rev-vdW-DF2, so their agreement shows little, and RPBE has no dispersion, so it binds large fragments too weakly. A star marks what is adsorbed. Each fragment is alone in its cell on a clean face, where a film that grows is crowded and rough. Energies are electronic, with no zero-point energy unless they say so. The slab is Mo72N36, with its lowest 72 atoms held, in a cell of 1.08 nm² by 27.5 Å, with a dipole correction. Its k-mesh is 2×2 shifted for structures and 3×3 shifted for energies, which are extrapolated from a Gaussian smearing of 0.2 eV. Each energy had a search for lower electronic states. rev-vdW-DF2's also tested for a magnet, and the other methods have spin only where it found one. Wavenumbers are with the slab held still, so by the reduced mass the stretch of a bond to one of its atoms is too low, by up to about half where that atom is much the lighter. Reactants and products are each at their lowest found, and apart, from runs that aren't among those timed here. Atoms count as bonded within 1.22 times the sum of their covalent radii plus 0.1 Å, and hollows of different stacking aren't told apart.", "search": "The learned potential PET-MAD began 18 scans and 40 guesses with the bonds half made, and refined the lowest, which it also tried at 24 other places. Another learned potential climbed from 32 copies of the lowest tops. DFT tried 3 of the lowest paths, and a lower one may exist. Moves between sites and conformers are taken to be faster than the step. One calculator jumped between all these structures, which is the likely cause of any warning on its trajectory's energy.", "known_errors": ["Against 15 barriers of small molecules on Ru, Rh, Ir and NiAl, derived from measurements (three are those of functionals that match molecular beams, one of them RPBE), the mean absolute error was 0.41 eV (46% of the mean size) in rev-vdW-DF2, 0.50 (55%) in r²SCAN+rVV10, 0.35 (39%) in optB88-vdW and 0.16 (18%) in RPBE. On average rev-vdW-DF2 put the 7 from the gas 0.56 eV (77%) too low, the 5 splittings on the surface 0.29 eV (31%) too low and the 3 recombinations 0.28 eV (22%) too high. In rev-vdW-DF2, 29 differences between them of over 0.2 eV (0.87 on average) were 58% off, and 86% had the right sign. So rev-vdW-DF2 missed our pass mark (0.2 eV and 25%, with differences under 50% off and 85% right in sign). RPBE met it. Trends between faces are barely tested. No measured case had a halogen, a precursor or a large ligand, or was on Mo or a silicide.", "In all 26 whole reactions that were checked against tabulated enthalpies (of metal halides, carbonyls and RuO₄), all four methods put the way from the gaseous precursor to the film too far uphill, by a mean 1.6 to 1.9 eV a molecule (47% to 57% of the mean size). Their spread doesn't show this error, and how it's shared among the steps is unknown.", "A random 162 steps were searched again on PET-MAD alone, about three times as hard and from another seed. In rev-vdW-DF2 its top was over 0.1 eV lower (about 14% of a typical barrier) in 24, and that much higher in 11. Only 10 of the lower ones were converged saddles that lead to the products, and those were at most 0.5 eV lower.", "As a test of the program alone, VASP made r²SCAN+rVV10 single points on the same structures for 1099 steps of smaller fragments without spin. Its barriers differed from our DFT code's by a mean 0.004 eV (0.6% of their mean size), and by at most 0.03."], "outcome": "The top is a saddle that was converged on DFT's forces, with a negative curvature along its mode. DFT relaxations from its two sides gave the structures before and after it. Those could stop at 0.05 eV/Å, so either may be a shelf and no true minimum.", "top_above_the_reactants_eV": {"rev-vdW-DF2": 0.23, "r²SCAN+rVV10": 0.27, "optB88-vdW": 0.21, "RPBE": 0.37, "range": "0.16 eV, 59% of their mean size (0.06 eV without RPBE)"}, "reaction_energy_eV": {"rev-vdW-DF2": 0.24, "r²SCAN+rVV10": 0.3, "optB88-vdW": 0.22, "RPBE": 0.37, "range": "0.15 eV, 53% of their mean size (0.08 eV without RPBE)", "signs": "agree"}, "rates": {"about": "By transition-state theory, at kT/h over the highest in free energy of the top and the two sides, with no tunnelling, diffusion or count of equivalent paths. Where two fragments meet, a constant is per site, and is to be multiplied by both coverages. The adsorbate's atoms vibrate harmonically on a rigid slab, with imaginary modes and those under 50 cm⁻¹ raised to that, which understates the entropy of what is loosely bound.", "°C": [200, 300, 400], "forward": {"rev-vdW-DF2_zero_point_change_to_the_top_eV": -0.02, "rev-vdW-DF2_prefactor_over_the_top_at_300_°C_per_s": "2.5e+12", "log10_rate_constant_per_s": {"rev-vdW-DF2": [10.1, 10.5, 10.8], "r²SCAN+rVV10": [9.7, 10.1, 10.5], "optB88-vdW": [10.4, 10.8, 11.0], "RPBE": [8.6, 9.3, 9.8], "range": [1.8, 1.5, 1.2], "range_without_RPBE": [0.7, 0.7, 0.5]}}, "backward": {"rev-vdW-DF2_zero_point_change_to_the_top_eV": -0.01, "rev-vdW-DF2_prefactor_over_the_top_at_300_°C_per_s": "1.3e+12", "log10_rate_constant_per_s": {"rev-vdW-DF2": [12.3, 12.3, 12.3], "r²SCAN+rVV10": [12.5, 12.4, 12.4], "optB88-vdW": [12.4, 12.3, 12.3], "RPBE": [12.3, 12.2, 12.2], "range": [0.2, 0.2, 0.2], "range_without_RPBE": [0.2, 0.1, 0.1]}}}, "in_rev-vdW-DF2": {"apart": {"Mo(HBr)N*": "Mo to 4 Mo; N to 2 Mo", "MoN*": "Mo to 4 Mo; N to 2 Mo", "HBr*": "Br to 1 Mo"}, "along_the_path": {"before": {"eV_against_the_top_on_the_structures_mesh": -0.24, "parting_Mo1–Br2_Å": 2.63, "bonded": "Mo to 4 Mo; N to 2 Mo"}, "top": {"eV_against_the_top_on_the_structures_mesh": 0.0, "parting_Mo1–Br2_Å": 3.22, "bonded": "Mo to 4 Mo; Br to 1 Mo; N to 2 Mo"}, "after": {"eV_against_the_top_on_the_structures_mesh": -0.01, "parting_Mo1–Br2_Å": 3.54, "bonded": "Mo to 4 Mo; Br to 1 Mo; N to 2 Mo"}}, "at_the_top": {"bonds_to_the_slab_Å": {"Mo1–Mo(s)": [2.42, 2.51, 3.09, 3.19], "Br2–Mo(s)": [2.92], "N4–Mo(s)": [2.08, 2.11]}, "own_bonds_Å": {"Br2–H3": 1.5, "Mo1–N4": 1.83}, "bader_charge_e": -0.66, "bader_charges_e": {"Mo1": 0.64, "Br2": -0.2, "H3": 0.07, "N4": -1.16}, "work_function_eV": {"clean": 4.15, "with_it": 3.81}, "d_band_centre_of_the_bonded_atoms_when_clean_eV": -0.31, "largest_move_of_a_slab_atom_Å": 0.23, "wavenumbers_cm-1": "29i 42 81 113 148 183 310 340 409 433 711 1918", "structure_Å": "Mo1 0.00 0.00 1.50; Br2 2.67 1.50 2.49; H3 3.60 1.03 3.57; N4 -1.82 -0.05 1.32; Mo(s) -2.28 -1.45 -0.19; Mo(s) 0.66 1.43 -0.34; Mo(s) -2.23 1.32 -0.19; Mo(s) 0.61 -1.71 -0.23; Mo(s) 3.66 1.43 -0.25"}}, "run_times": ["a search for a fragment's poses with the learned potential PET-MAD (112 atoms): 988 s on 16 vCPUs (Intel Xeon).", "a search for a step's saddles with the learned potential PET-MAD (112 atoms): 2,250 s on 16 vCPUs (Intel Xeon).", "rev-vdW-DF2 search for a saddle and its ends in our DFT code, with the learned potential PET-MAD choosing the steps, 2 runs (112 atoms): 904 to 1,792 s each on 16 vCPUs (AMD EPYC, Intel Xeon).", "rev-vdW-DF2 relaxation of a slab in our DFT code (108 atoms): 56 s on 16 vCPUs (AMD EPYC).", "rev-vdW-DF2 single point on a slab in our DFT code, with a search for lower electronic states, 3 runs (108 to 112 atoms): 31 to 2,072 s each on 16 vCPUs (AMD EPYC, Intel Xeon).", "r²SCAN+rVV10 single point on a slab in our DFT code, with a search for lower electronic states, 2 runs (108 to 112 atoms): 224 to 227 s each on 16 vCPUs (AMD EPYC).", "optB88-vdW single point on a slab in our DFT code, with a search for lower electronic states, 2 runs (108 to 112 atoms): 77 to 95 s each on 16 vCPUs (Intel Xeon).", "RPBE single point on a slab in our DFT code, with a search for lower electronic states, 2 runs (108 to 112 atoms): 73 to 122 s each on 16 vCPUs (AMD EPYC, Intel Xeon).", "searches for saddles and their ends with a learned potential, and not DFT (112 atoms): 36 s on one shared H100.", "rev-vdW-DF2 force constants of an adsorbate by finite differences in our DFT code (112 atoms): 675 s on 16 vCPUs (AMD EPYC)."]}